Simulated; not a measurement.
{"film": "amorphous InGaZnO₄", "defect": "one added H", "method": "Plane-wave PAW DFT in VASP 6.6.1, with the potentials In_d, Ga_d_GW, Zn, O and H, at 450 eV, in a periodic amorphous cell of about 72 metal atoms, made self-consistent at the one k-point (¼, ¼, ¼). Each run begins with a rough one in PBEsol, which in a charged cell gives a BRMIX warning, as it starts from neutral atoms. Every run is a single point at a structure that r²SCAN relaxed in our DFT code, in a cell that a learned potential had quenched. A defect's structure is a minimum from a search about one site. It needn't be the lowest there, nor its charge the stable one. The cell has one defect for about 100 O, and a uniform background cancels any charge. Its O are matched to the perfect film's by the least movement, which also names any vacant site, and a distance from the defect is from the nearest of that site and its H. r²SCAN and LAK are meta-GGAs, and HSE06 is a screened hybrid. A quadrupole coupling, as NMR sees it, is C_Q = eQV_zz/h, where V_zz is the largest principal value in size of the electric field gradient at the nucleus, with the atoms at rest and no spin. η is that tensor's asymmetry, from 0 to 1, and near 1 the sign of C_Q means little. Q is 2.85783 for ²H, −25.58 for ¹⁷O, 772 for ¹¹⁵In, 107 for ⁷¹Ga and 122 for ⁶⁷Zn, in mb (Pyykkö, Mol. Phys. 116, 1328, 2018), the last good to 8%. The cores are frozen, so their polarisation is left out. The atoms described are any H, any hydroxyl's O, the nearest metal to any H on metal and, where electrons are trapped, the nearby metal or pair of metals whose spheres gain most s electrons in r²SCAN. Beside an H, those must also match the metals that hold the electrons in our DFT code. If that leaves no O or no metal, the most changed one is added, which is that within 4 Å whose 1s level the defect moves most, up or down. In, Ga and Zn count as bonded to O within 2.65, 2.35 and 2.5 Å, and to H within 2.45, 2.2 and 2.25, and H to O within 1.3.", "film's_making": "The film is modelled by 8 cubic, periodic and stoichiometric cells of 168 atoms, with no surface and no hydrogen of their own. A learned potential cooled each from a melt, at 10 K/ps from 1,900 to 700 K, at no pressure. r²SCAN relaxed the cells to zero pressure, though a cube keeps a shear stress of about 1 GPa, and aged them: it put a vacancy (neutral, and +2) or a proton at each O, or a hydride beside each metal atom, relaxed, undid that and relaxed again, and kept any form that was over 0.04 eV lower with no O–O or metal–metal bond. A wider search can still find lower ones. A sputtered or ALD film isn't made so, and its structure may differ.", "known_errors": "Against PySCF's r²SCAN with all electrons in 11 small molecules, the gradients at In, Ga and Zn were on average 10 to 12% too small with the usual potentials, and 2 to 4% with semicore ones, which free the next s and p shells. With either they were about 4% too small at O, and 3% too large at H. In four cells of amorphous InGaZnO₄, semicore potentials raised In's by 10%, Ga's by 9% and Zn's by 4%. No value here is corrected for that. In five defects' cells with the usual potentials, a cutoff of 600 eV or four k-points moved an element's in r²SCAN by under 1% on average. No larger cell was tried, and no second code has repeated a film.", "lab_check": "Against seven measured couplings of Zn, Ga and O in crystalline oxides and hydroxides, r²SCAN's median miss was 20%, which misses our bar of 15%, LAK's 20% and HSE06's 18%. r²SCAN's were 20 to 26% too small at three Ga, 43% at the one Zn, and up to 17% too large at three O. With semicore potentials, which we tried afterwards, its median miss was 18%. We found none at In or H, or in a film.", "series": "Quadrupole couplings: added H atoms in amorphous InGaZnO₄", "cell": {"name": "cell 8, site 93", "atoms_with_no_defect": "In24 Ga24 Zn24 O96", "side_Å": 12.92, "film's_density_g/cm³": 5.84}, "charge": "−1", "hydrogen_is": "a hydroxyl", "atoms_within_4_Å_of_the_defect_or_described_below,_by_their_numbers_in_this_cell,_xyz_in_Å": "H 168: 0.00 0.00 0.00; O 127: -0.57 0.69 -0.46; O 124: 1.18 -0.84 0.42; Ga 24: 0.62 1.29 -1.73; Ga 33: 0.85 -0.36 2.31; Ga 30: -2.56 0.43 -0.60; O 144: -0.28 1.08 2.51; Zn 70: 0.55 -2.69 0.23; O 106: -2.53 -0.53 1.04; O 119: 2.26 1.72 -0.85; O 99: 0.96 -0.14 -2.82; In 16: 3.01 0.07 0.21; Zn 68: -2.14 1.18 2.00; O 73: 0.35 -2.20 2.35; O 83: 2.45 0.68 2.24; O 167: -2.19 1.33 -2.22; O 93: -2.39 -1.43 -2.00; In 1: -0.50 -1.63 -3.09; O 75: -0.26 -3.15 -1.63; O 86: -2.94 2.06 0.41; Ga 45: 0.33 2.85 2.32; O 151: 0.08 2.84 -2.56; In 11: 0.76 4.55 -0.06", "about_this_form": ["A wider search in r²SCAN has since found a lower form at this site and charge.", "Its H is bonded as at charge +1, and metals nearby trap the two further electrons. Except in Ga-rich films with no In, such forms nearly always lie over their site's form at +1 in HSE06, even with the Fermi level at the conduction edge.", "The film doesn't go back once this defect is undone, so its changes include a lasting rearrangement."], "nuclei": [{"nucleus": "²H of atom 168", "is": "a hydroxyl's H", "neighbours_(and_how_many_O_each_metal_has)": "nearest O at 1.006 and 1.50 Å; its O has Ga at 1.85 Å (4 O), Ga at 2.01 Å (6 O)", "C_Q_MHz": {"r²SCAN": 0.176, "LAK": 0.172, "HSE06": 0.176}, "η": {"r²SCAN": 0.1, "LAK": 0.1, "HSE06": 0.1}}, {"nucleus": "¹⁷O of atom 127", "is": "a hydroxyl's O", "neighbours_(and_how_many_O_each_metal_has)": "Ga at 1.85 Å (4 O), Ga at 2.01 Å (6 O); H at 1.006 Å", "from_the_defect_Å": 1.01, "in_the_perfect_film": "Ga at 1.79 Å (4 O), In at 2.02 Å (5 O)", "moved_from_there_Å": 3.48, "in_the_perfect_film_in_r²SCAN": {"C_Q_MHz": -6.05, "η": 0.47}, "C_Q_MHz": {"r²SCAN": 5.69, "LAK": 5.54, "HSE06": 5.85}, "η": {"r²SCAN": 0.19, "LAK": 0.26, "HSE06": 0.18}}, {"nucleus": "¹¹⁵In of atom 11", "is": "a metal with a share of the trapped electrons", "neighbours": "O at 2.13, 2.15 and 2.18 Å; nearest metal Ga at 2.95 Å", "from_the_defect_Å": 4.61, "in_the_perfect_film": "O at 2.02, 2.10, 2.10, 2.10 and 2.40 Å; nearest metal Ga at 3.17 Å", "moved_from_there_Å": 0.48, "s_electrons_gained_in_r²SCAN": 0.13, "in_the_perfect_film_in_r²SCAN": {"C_Q_MHz": 308, "η": 0.29}, "C_Q_MHz": {"r²SCAN": 304, "LAK": 305, "HSE06": 321}, "η": {"r²SCAN": 0.78, "LAK": 0.85, "HSE06": 0.82}}, {"nucleus": "⁷¹Ga of atom 45", "is": "a metal with a share of the trapped electrons", "neighbours": "O at 1.87, 1.88 and 1.93 Å; nearest metal In at 2.95 Å", "from_the_defect_Å": 3.69, "in_the_perfect_film": "O at 1.79, 1.84, 1.86 and 1.90 Å; nearest metal Zn at 3.03 Å", "moved_from_there_Å": 0.22, "s_electrons_gained_in_r²SCAN": 0.06, "in_the_perfect_film_in_r²SCAN": {"C_Q_MHz": 19.1, "η": 0.48}, "C_Q_MHz": {"r²SCAN": 14.3, "LAK": 15.0, "HSE06": 14.9}, "η": {"r²SCAN": 0.33, "LAK": 0.29, "HSE06": 0.35}}], "other_atoms_within_4_Å": {"columns": "the atom (and its neighbours), its distance from the defect in Å, C_Q in MHz in the perfect film in r²SCAN, the same here in r²SCAN, LAK and HSE06, and η here in r²SCAN", "rows": ["O 124 (InGaZn, was InGa2) 1.50 -4.28 3.58 3.43 3.68 0.49", "Ga 24 (4 O) 2.25 21.8 13.9 13.9 14.2 0.65", "Ga 33 (5 O, was 4 O) 2.49 -16.3 18.4 18.8 19.2 0.91", "Ga 30 (6 O, was 5 O) 2.66 -19.4 -19.4 -19.8 -20.1 0.75", "O 144 (Ga2Zn) 2.74 4.37 5.14 4.78 5.36 0.67", "Zn 70 (5 O, was 4 O) 2.75 28.0 -14.9 -15.2 -15.5 0.41", "O 106 (InGaZn) 2.78 -4.22 -3.92 -3.69 -4.15 0.94", "O 119 (InGa2) 2.96 -4.01 5.17 4.81 5.41 0.89", "O 99 (In2Ga) 2.99 5.67 5.60 5.18 5.89 0.30", "In 16 (5 O) 3.02 233 224 222 238 0.85", "Zn 68 (5 O, was 4 O) 3.16 18.7 16.3 16.6 16.4 0.72", "O 73 (GaZn3) 3.24 -2.62 3.65 3.53 3.72 0.60", "O 83 (InGaZn) 3.39 4.37 2.68 -2.58 2.82 0.98", "O 167 (InGa2) 3.39 -3.53 4.97 4.70 5.11 0.33", "O 93 (In3Ga) 3.43 -2.29 -2.55 -2.45 -2.69 0.51", "In 1 (6 O) 3.53 -148 -135 -133 -142 0.74", "O 75 (In2Zn2) 3.55 1.29 1.60 1.48 1.77 0.19", "O 86 (Ga2Zn) 3.61 3.82 3.96 3.75 4.12 0.95", "O 151 (In2Ga, was In3Ga) 3.82 3.92 5.37 4.99 5.62 0.25"]}, "run_times": ["r²SCAN ground state, with core levels and field gradients, in VASP, 2 runs (168 to 169 atoms): 492 to 610 s each on 16 vCPUs (AMD EPYC, Intel Xeon).", "LAK ground state, with core levels and field gradients, in VASP (169 atoms): 905 s on 16 vCPUs (AMD EPYC).", "HSE06 ground state, with core levels and field gradients, in VASP (169 atoms): 3,115 s on 16 vCPUs (AMD EPYC)."]}